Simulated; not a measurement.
{"subject": "Diffusion of one S adatom on bare NiAl(110)", "series": ["Adatoms on bare NiAl(110), in which the adatom changes", "S adatoms on bare faces of compounds and semiconductors, in which the substrate changes"], "substrate": "The cell has Al₃₂Ni₃₂ and one adatom, in 11.43 × 9.90 Å at 125°, and is 21.6 Å high. The slab was cut from the bulk crystal, with 4 atomic layers. The lowest 2 are held at the bulk's places. Its lattice constants are r²SCAN+rVV10's. The clean slab was relaxed in each semilocal method, also from one random shake, which found nothing lower by over 0.02 eV.", "method": {"r²SCAN+rVV10": "Plane-wave PAW in the DFT code, with a cutoff of 510 eV (the middle of a smooth one), 3 × 3 k-points centred on Γ, Gaussian smearing of 0.15 eV extrapolated to zero, and a dipole correction. Sites and saddles were run without spin, unless a test of each found a lower magnetic state. Each site and saddle is converged to 0.03 eV/Å on DFT's own forces, and each saddle's DFT curvature along its path is negative or nearly zero, unless a doubt says otherwise. Forces had an SCF tolerance of 1e-6 eV an atom, which is looser than the default. Each energy had the default, and the program's search for lower electronic states.", "rev-vdW-DF2": "Converged in the same way in the same cell, with a cutoff of 420 eV. Its points began at r²SCAN+rVV10's, and it had no search of its own for other sites or paths.", "RPBE": "Converged in the same way in the same cell, with a cutoff of 420 eV. Its points began at r²SCAN+rVV10's, and it had no search of its own for other sites or paths.", "search": "The learned potential PET-OMat-S v1.0.0, corrected to this case's 8 r²SCAN+rVV10 points, proposed the structures. From 5 unlike places it found 3 sites and traced 4 paths between sites. Exchange with the surface's atoms isn't covered. Every energy here is DFT's, but which sites a saddle joins, and the stability of each point in other directions, rest on that corrected potential.", "left_out": "The energies have no zero-point or thermal part, and no spin–orbit coupling. The cell is neutral, and the surface has no defects but those named."}, "known_errors": ["Against 87 measured barriers on flat faces, mostly of metals, r²SCAN+rVV10's median error is 26% (0.08 eV), more often too high than too low, which misses our mark of 20%. Between cases that share an adatom or a substrate and differ by over 0.1 eV, it has the right order in 169 of 186 pairs, with a mean error of 47% of the mean difference. The measurements have errors too, and those of different laboratories sometimes differ severalfold. Only 9 of them aren't on metals (Ge(001), Si(001), TiO2(110), graphene), and there the median error is 31% (0.09 eV), or 26% in PBEsol.", "Against 26 measured adsorption energies of metal atoms, nearly all on metals, r²SCAN+rVV10's median error is 26% (0.53 eV; always guessing the measured median gives 15%), and it binds too strongly in 21. That misses our mark of 10%.", "A harder search from other starts, begun on another potential, was made for 19 random cases of this sort (4 slower ones, on the less symmetric faces above all, had not ended, and may do worse). It changed 1 of 18 barriers by over 0.03 eV (+0.12 eV), and 3 more had a value in only one of the searches. Rearranged structures are only met by chance, and it met one over 0.1 eV below the usual search's lowest in 4 of those cases. In one its lowest site was 0.1 eV (3%) lower.", "Thicker or wider slabs of this sort weren't tried with an adatom."], "meanings": "An adsorption energy is from the clean slab and the free atom, and is negative where the atom binds. A barrier for hopping is the highest saddle on the lowest route that was found from the adatom's lowest site to a copy of it, less that site's energy. A structure counts as rearranged, and not as a site, if an atom of the slab has left its place, or if the adatom lies over 2 Å below where it would touch the slab from above (by covalent radii).", "energies_eV": {"barrier for hopping, in the easiest direction": {"r²SCAN+rVV10": 0.605, "rev-vdW-DF2": 0.538, "RPBE": 0.521}, "adsorption energy": {"r²SCAN+rVV10": -5.096, "rev-vdW-DF2": -4.924, "RPBE": -4.342}}, "agreement_between_methods": ["The barrier for hopping spans 0.084 eV among these 3 methods, or 15% of their mean size.", "The adsorption energy spans 0.754 eV among these 3 methods, or 16% of their mean size.", "They agree on the sign of each energy that more than one of them gives."], "rates_per_second": {"about": "At 25, 100, 250 and 400 °C, for crossing one copy of that saddle from the site that its barrier counts from, by transition-state theory with no tunnelling or recrossing. Every method takes r²SCAN+rVV10's prefactors, which treat the adatom alone, on a held slab, as a quantum harmonic oscillator. The prefactors haven't been checked against measurements, and an error of 0.1 eV in a barrier changes a rate 49-fold at 25 °C and 5.6-fold at 400 °C.", "hopping, in the easiest direction": {"prefactor": "3.8e12, 3.8e12, 3.8e12, 3.8e12 (from vibrations of 4.6, 7.2 and 8.6 THz at the site, and 7.4 and 10.1 THz across the saddle)", "r²SCAN+rVV10": "2.3e2, 2.6e4, 5.7e6, 1.1e8", "rev-vdW-DF2": "3.1e3, 2.1e5, 2.5e7, 3.6e8", "RPBE": "6.0e3, 3.5e5, 3.7e7, 4.8e8", "fastest_over_slowest": "26, 14, 6.4, 4.3"}}, "routes_in_r²SCAN+rVV10": {"barrier for hopping, in the easiest direction": "Routes of this height span the whole plane. On the corrected potential one of them has 2 moves, of 1.9 and 1.9 Å, and advances by (2.9, 0.0) Å."}, "sites_and_saddles_in_r²SCAN+rVV10": {"lowest site": {"nearest_neighbours_A": "2 Ni at 2.24, 2 Al at 2.43", "height_over_the_clean_slab's_outermost_atom_A": 1.4, "most_displaced_atom_of_the_slab": "Ni, by 0.22 Å", "adatom's_Bader_charge_e": -1.16, "adatom's_Hirshfeld_moment_muB": 0.0, "change_in_the_work_function_eV": 0.05, "atoms_around_the_adatom_A": "S 0.00 0.00 0.00; Ni -1.64 0.00 -1.52; Ni 1.64 0.00 -1.52; Al 0.00 2.00 -1.38; Al 0.00 -2.00 -1.37; Al 0.00 0.00 -3.45; Al -2.92 2.05 -1.41; Al 2.92 2.05 -1.41; Al -2.92 -2.05 -1.41; Al 2.92 -2.05 -1.41"}, "saddle of the hop": {"energy_over_the_lowest_site_eV": 0.605, "nearest_neighbours_A": "1 Ni at 2.16, 1 Al at 2.23", "height_over_the_clean_slab's_outermost_atom_A": 1.61, "most_displaced_atom_of_the_slab": "Ni, by 0.20 Å", "adatom's_Bader_charge_e": -1.11, "adatom's_Hirshfeld_moment_muB": 0.0, "change_in_the_work_function_eV": 0.11, "adatom's_rough_share_of_the_motion_along_the_path": 0.86, "atoms_around_the_adatom_A": "S 0.00 0.00 0.00; Ni -0.62 -1.06 -1.78; Al 0.80 1.31 -1.62; Al -2.02 1.10 -1.56; Ni 2.13 -0.89 -1.75; Al 0.80 -3.02 -1.62; Ni -0.72 3.21 -1.84; Al 0.77 -0.86 -3.72; Ni -0.66 1.17 -3.70; Al -2.10 -2.93 -1.63; Ni -3.54 -0.88 -1.82; Al 3.64 1.14 -1.62"}, "other site 1": {"energy_over_the_lowest_site_eV": 0.334, "nearest_neighbours_A": "1 Ni at 2.23, 1 Al at 2.30, 1 Al at 2.31", "height_over_the_clean_slab's_outermost_atom_A": 1.63, "most_displaced_atom_of_the_slab": "Ni, by 0.16 Å", "adatom's_Bader_charge_e": -1.27, "adatom's_Hirshfeld_moment_muB": 0.0, "change_in_the_work_function_eV": 0.1, "atoms_around_the_adatom_A": "S 0.00 0.00 0.00; Ni 0.00 1.38 -1.75; Al -1.46 -0.80 -1.59; Al 1.46 -0.80 -1.59; Ni 0.00 -2.83 -1.85; Ni 2.92 1.26 -1.85; Ni -2.93 1.26 -1.85; Ni 0.00 -0.80 -3.71; Al 1.46 3.31 -1.64; Al -1.46 3.31 -1.65; Al 1.42 1.23 -3.71; Al -1.42 1.23 -3.71"}}, "clean_surface": {"work_function_eV": {"r²SCAN+rVV10": 4.87, "rev-vdW-DF2": 4.87, "RPBE": 4.61}, "top_layer's_d_band_centre_from_the_Fermi_level_eV": {"r²SCAN+rVV10": {"Ni": -1.64}}}, "free_atom": {"moment_muB": {"r²SCAN+rVV10": 2.0, "rev-vdW-DF2": 2.0, "RPBE": 2.0}}, "run_times": ["r²SCAN+rVV10 relaxation of a clean slab (64 atoms): 407 s on 16 vCPUs (AMD EPYC).", "search for sites and paths on the learned potential PET-OMat-S v1.0.0 (65 atoms): 64 s on 8 vCPUs (Intel Xeon).", "r²SCAN+rVV10 single points that steer the search in the DFT code (65 atoms): 15 s on one H100.", "search for sites and paths on the learned potential PET-OMat-S v1.0.0, corrected to the DFT points so far, 3 runs (65 atoms): 108 to 141 s each on 8 vCPUs (AMD EPYC).", "r²SCAN+rVV10 points that settle a minimum, and its search for lower states, in the DFT code, 2 runs (65 atoms): 30 to 52 s each on one H100.", "r²SCAN+rVV10 points that settle a saddle, and its search for lower states, in the DFT code (65 atoms): 36 s on one H100.", "r²SCAN+rVV10 single point of a clean slab, with the search for lower states, in the DFT code (64 atoms): 502 s on 16 vCPUs (AMD EPYC).", "r²SCAN+rVV10 states of a free atom in the DFT code (1 atoms): 369 s on 8 vCPUs (AMD EPYC).", "r²SCAN+rVV10 single points for the adatom's vibrations in the DFT code, 2 runs (65 atoms): 18 to 44 s each on one H100.", "rev-vdW-DF2 relaxation of a clean slab, 2 runs (64 atoms): 36 to 160 s each on 16 vCPUs (AMD EPYC).", "rev-vdW-DF2 single point of a clean slab, with the search for lower states, in the DFT code (64 atoms): 246 s on 16 vCPUs (Intel Xeon).", "rev-vdW-DF2 states of a free atom in the DFT code (1 atoms): 130 s on 8 vCPUs (AMD EPYC).", "rev-vdW-DF2 points that settle a minimum, and its search for lower states, in the DFT code (65 atoms): 30 s on one H100.", "rev-vdW-DF2 points that settle a saddle, and its search for lower states, in the DFT code (65 atoms): 27 s on one H100.", "RPBE relaxation of a clean slab, 2 runs (64 atoms): 27 to 177 s each on 16 vCPUs (AMD EPYC).", "RPBE single point of a clean slab, with the search for lower states, in the DFT code (64 atoms): 148 s on 16 vCPUs (AMD EPYC).", "RPBE states of a free atom in the DFT code (1 atoms): 31 s on 8 vCPUs (AMD EPYC).", "RPBE points that settle a minimum, and its search for lower states, in the DFT code (65 atoms): 31 s on one H100.", "RPBE points that settle a saddle, and its search for lower states, in the DFT code (65 atoms): 47 s on one H100."]}